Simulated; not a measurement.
{"material": "amorphous Si₉₅Mg₅ oxide", "nominal_atomic_percent": {"Mg": 1.69, "O": 66.1, "Si": 32.2}, "how_its_cells_were_made": "The learned potential PET-MAD-S 1.6 cooled 6 melts of about 100 atoms (starting temperature 4000 to 4500 K) at 88 to 99 K/ps, with its pressure corrected to DFT's, to 45% of their starting temperature, and then to 300 K in a few ps. VASP, in r²SCAN+rVV10 without spin, then relaxed each glass's atoms and volume at 0 K. Springs kept the hot anions from pairing. So fast a quench leaves more disorder than a real glass has, and the composition may really crystallise or unmix.", "cell": "Number 2 of 6. One cell's values scatter about the glass's.", "atoms_in_the_cell": {"Mg": 1, "O": 67, "Si": 33}, "structure": {"method": "A learned potential's quench, last relaxed in r²SCAN+rVV10 by our DFT code.", "cubic_cell_side_angstrom": 11.351, "positions_angstrom": {"Mg": [[6.62, 6.34, 4.63]], "O": [[8.99, 2.54, 4.56], [0.15, 10.3, 1.05], [3.07, 7.87, 8.34], [0.65, 10.16, 5.36], [8.27, 9.54, 8.41], [3.42, 6.21, 1.21], [0.79, 7.51, 5.4], [3.37, 5.4, 9.46], [9.56, 0.73, 0.18], [7.9, 0.58, 9.56], [10.56, 10.7, 8.49], [4.8, 1.25, 0.11], [2.71, 2.82, 9.93], [0.74, 0.95, 10.12], [6.36, 9.86, 10.1], [4.13, 3.82, 7.77], [8.98, 10.12, 1.72], [3.04, 5.4, 3.68], [7.25, 4.96, 1.11], [6.38, 0.43, 5.04], [9.26, 4.09, 2.55], [4.67, 10.2, 0.84], [1.19, 4.74, 5.23], [1.46, 9.86, 9.14], [10.96, 1.17, 5.54], [10.05, 5.23, 8.97], [0.78, 0.73, 3.19], [8.92, 6.66, 2.02], [8.42, 0.99, 6.5], [9.25, 11.22, 4.16], [5.78, 0.46, 2.51], [3.71, 3.44, 5.31], [10.33, 7.89, 8.5], [9.73, 4.97, 0.13], [4.69, 10.05, 4.13], [2.27, 0.74, 5.27], [1.93, 7.1, 10.57], [10.53, 5.96, 6.54], [6.09, 2.46, 6.54], [6.35, 11.26, 7.67], [5.52, 7.69, 5.28], [2.97, 8.61, 5.26], [3.91, 1.38, 7.09], [7.22, 2.24, 0.1], [1.38, 0.74, 7.69], [7.2, 9.76, 3.55], [10.75, 6.14, 3.82], [9.22, 2.85, 9.93], [1.35, 9.16, 3.25], [8.04, 5.13, 4.72], [1.05, 6.18, 8.28], [2.31, 8.75, 0.99], [2.08, 2.98, 3.33], [3.15, 10.26, 7.16], [4.48, 7.99, 10.99], [5.23, 3.47, 10.06], [3.19, 0.75, 2.17], [5.13, 3.48, 1.3], [9.75, 9.51, 10.62], [1.43, 2.19, 0.93], [3.92, 10.12, 9.61], [11.24, 7.76, 1.74], [6.87, 3.36, 3.24], [9.59, 8.57, 3.72], [0.32, 3.6, 10.34], [4.11, 7.78, 3.08], [5.5, 5.59, 2.93]], "Si": [[3.98, 6.24, 2.71], [2.48, 4.09, 4.43], [7.18, 10.63, 8.93], [0.68, 11.26, 8.88], [2.36, 6.6, 9.1], [9.97, 10.53, 0.52], [4.57, 0.34, 1.44], [10.15, 7.3, 2.86], [2.92, 9.47, 8.54], [4.9, 9.55, 10.74], [3.82, 3.85, 9.34], [8.83, 5.16, 1.42], [3.06, 7.51, 0.29], [6.03, 10.86, 3.8], [8.49, 1.6, 10.64], [1.31, 2.38, 10.67], [6.2, 4.31, 2.15], [0.77, 0.35, 4.78], [9.38, 1.13, 5.2], [0.91, 9.02, 1.72], [8.78, 9.93, 3.31], [10.8, 6.36, 8.09], [2.69, 0.41, 6.8], [8.33, 3.82, 3.88], [1.45, 8.85, 4.82], [5.64, 2.61, 0.01], [6.79, 0.96, 6.5], [10.16, 4.15, 10.16], [1.87, 1.67, 2.4], [4.4, 8.51, 4.53], [9.77, 9.35, 8.99], [0.17, 6.03, 5.25], [4.48, 2.79, 6.6]]}}, "density": {"method": "The volume that VASP's r²SCAN+rVV10 gave after the learned potential's quench.", "known_error": "It was 4% from the measured density (root mean square) in 45 oxide glasses and dense films.", "g_per_cm3": 2.3}, "thermal_conductivity": {"method": "Calculated by the harmonic theory of Allen and Feldman, in r²SCAN+rVV10 without spin, by our plane-wave PAW DFT code. That relaxed the cell's atoms again at its volume, to 0.003 eV/Å, and found its force constants by perturbation theory, at 500 eV and Γ. They were interpolated to 4×4×4 wavevectors, with the long-ranged forces of the Born charges. A mode's diffusivity sums its couplings to the others by the heat flux, and we gave that sum's delta function a Gaussian's standard deviation of 1.5 meV, which is four spacings of the lower half of the modes. The modes have Bose–Einstein statistics, and the structure is frozen at every temperature. Anharmonicity, the long free paths of sound waves, any electrons' heat and a film's interfaces are left out.", "known_error": "It usually reads low, and it failed its check on films. For about 55 bulk oxide glasses at room temperature, it gave a median 0.8 of the measured value, and 0.65 to 1.1 for eight in ten. About a quarter of those were measured as diffusivities, which we multiplied by our own heat capacities. For 19 oxide and nitride films the median was 0.8 too, but that range was 0.5 to 1.6, and it predicted the changes between one laboratory's films no better than assuming none. In–Zn and In–Ga–Zn oxides read 0.45 to 0.75, and no oxide of Hf or Zr could be checked. Other temperatures are nearly unchecked, and the cold values can be much lower still, as Si₃N₄'s was at 100 K.", "at_300_k_w_per_m_k": 1.04, "along_x_y_and_z_at_300_k_w_per_m_k": [1.06, 1.15, 0.921], "by_temperature_w_per_m_k": {"100 K": 0.511, "150 K": 0.72, "200 K": 0.863, "250 K": 0.967, "300 K": 1.04, "400 K": 1.15, "500 K": 1.22, "600 K": 1.26}}, "dielectric_response": {"method": "Perturbation theory in r²SCAN+rVV10 by our DFT code, on a shifted 2×2×2 mesh, with the ions' part from the harmonic modes at Γ. One soft mode can dominate that part in a cell.", "known_error": "These weren't themselves checked against measurements. In 356 oxide cells both constants were a median 2% above those of a method in VASP, whose static constant erred by about 25% against measured oxides. That one was 1.6 to 1.8 times too high for five of nine films with much La or Zr, and only 0.4 to 0.6 of the four highest measured constants, those of Nb₂O₅, SrTa₂O₆, LaLuO₃ and a bismuth borate.", "electronic_dielectric_constant": 2.2, "static_dielectric_constant": 4.09, "mean_born_charges_e": {"Mg": 1.89, "O": -1.62, "Si": 3.23}}, "run_times": ["r²SCAN+rVV10 relaxation, perturbation theory with a field and Allen–Feldman sums in our DFT code (101 atoms): 423 s on 16 vCPUs (AMD EPYC)."]}